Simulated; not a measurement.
{"formula": "C14H10F6N6", "space_group": "C2/c", "property": "relaxed structure and formation energy", "method": {"name": "r²SCAN+rVV10", "program": "dft", "known_error": "On molecular and organic crystals with hydrogen in our tests, none with a Hubbard U, it put 14 formation energies 0.1 eV per atom below their measured enthalpies, and made volumes 5% too small, on average. Its competing phases and elements may have used any of our builds. Put on one zero, their energies agreed within 0.13 meV per atom in nine of ten, but about one magnetic run in fifty ended in another state."}, "notes": ["A learned potential took the relaxation's first steps, and DFT finished it. No distortion of lower symmetry was looked for, except any that an order of spins or orbitals brings, so the crystal may be unstable against one.", "The hull is built from a list of measured and predicted phases of these elements, in the same method. Most of those were relaxed by a learned potential and then loosely by DFT, which in a few left the potential's cell as it was.", "The formation energy leaves out zero-point energy, which matters with so much hydrogen.", "The cohesive energy is relative to free atoms, and not to free molecules.", "An organic compound can lie far above the hull and still keep, since its bonds change only over high barriers.", "The groups are judged by their atoms' distances, and leave out bonds to metals.", "A label such as C1 counts that element's sites, in the structure's order.", "The formation energy is relative to graphite, H₂ molecules, N₂ molecules and F₂ molecules.", "Our list of phases has no other structure of this formula, so none was compared.", "In a crystal of molecules, the gap in r²SCAN+rVV10 was typically 35 to 45% narrower than by G₀W₀ in our tests."], "structure": {"cell": {"a": 8.263, "b": 15.722, "c": 10.822, "beta": 98.31}, "sites": [["C", "4e", 0, 0.0442, 0.25], ["C", "4e", 0, 0.2138, 0.25], ["C", "8f", 0.0757, 0.0918, 0.3498], ["C", "8f", 0.1052, 0.3691, 0.9389], ["C", "8f", 0.1516, 0.1605, 0.624], ["C", "8f", 0.1896, 0.4529, 0.9556], ["C", "8f", 0.1943, 0.4826, 0.3663], ["C", "8f", 0.2084, 0.0801, 0.5731], ["H", "4e", 0, 0.2829, 0.25], ["H", "4e", 0, 0.9758, 0.25], ["H", "8f", 0.0204, 0.1694, 0.596], ["H", "8f", 0.1425, 0.4824, 0.269], ["H", "8f", 0.1777, 0.1579, 0.7257], ["H", "8f", 0.2131, 0.2159, 0.5916], ["N", "8f", 0.0756, 0.1762, 0.3522], ["N", "8f", 0.1622, 0.0501, 0.4538], ["N", "8f", 0.2233, 0.0282, 0.9356], ["F", "8f", 0.0459, 0.3772, 0.6264], ["F", "8f", 0.0896, 0.3322, 0.048], ["F", "8f", 0.1867, 0.3138, 0.8746]], "relaxed_in": "r²SCAN+rVV10", "before_relaxation": {"source": "a measured one from the Crystallography Open Database", "space_group": "C2/c", "cell": {"a": 8.539, "b": 16.11, "c": 11.022, "beta": 99.3}, "sites": [["C", "4e", 0, 0.0474, 0.25], ["C", "4e", 0, 0.2126, 0.25], ["C", "8f", 0.0758, 0.0935, 0.3479], ["C", "8f", 0.116, 0.3739, 0.9436], ["C", "8f", 0.1508, 0.1588, 0.6204], ["C", "8f", 0.1973, 0.4559, 0.9594], ["C", "8f", 0.2027, 0.482, 0.3708], ["C", "8f", 0.2054, 0.0799, 0.5702], ["H", "4e", 0, 0.2716, 0.25], ["H", "4e", 0, 0.9885, 0.25], ["H", "8f", 0.036, 0.1647, 0.5945], ["H", "8f", 0.153, 0.4829, 0.2872], ["H", "8f", 0.175, 0.1577, 0.7103], ["H", "8f", 0.2054, 0.2058, 0.5892], ["N", "8f", 0.0768, 0.1762, 0.3508], ["N", "8f", 0.1613, 0.0525, 0.4512], ["N", "8f", 0.22, 0.0245, 0.9323], ["F", "8f", 0.0325, 0.3811, 0.616], ["F", "8f", 0.1079, 0.3368, 0.0497], ["F", "8f", 0.1885, 0.3218, 0.8764]]}}, "values": {"formation_energy_eV_per_atom": -0.379, "energy_above_hull_meV_per_atom": 297, "cohesive_energy_eV_per_atom": 4.97, "band_gap_eV": 3.42, "gap_is_direct": true, "least_direct_gap_eV": 3.42, "density_g_per_cm3": 1.8, "volume_Å3_per_atom": 9.66, "magnetic_order": "none", "covalent_groups_of_non_metals_per_formula_unit": {"C14H10F6N6": 1}, "dimensions_of_bonding": 0, "is_polar": false, "nearest_neighbours_Å": {"C–H": 1.08, "C–N": 1.32, "C–F": 1.34, "N–N": 1.36}, "neighbours": {"C1 and C7": "1 H at 1.08 Å and 2 C at 1.38 to 1.41 Å (C–C–C 105 to 115°)", "C2": "1 H at 1.09 Å and 2 N at 1.33 Å (N–C–N 127°)", "C3": "2 N at 1.33 and 1.40 Å and 1 C at 1.39 Å", "C4": "3 F (1 at 1.34 and 2 at 1.35 Å) and 1 C at 1.49 Å", "C5": "3 H at 1.09 Å and 1 C at 1.48 Å", "C6 and C8": "1 N at 1.32 to 1.38 Å and 2 C at 1.38 to 1.49 Å", "H1, H2, H3, H4, H5 and H6": "1 C at 1.08 to 1.09 Å", "N1": "2 C at 1.33 Å (116° apart)", "N2": "1 N at 1.36 Å and 2 C at 1.38 and 1.40 Å", "N3": "1 C at 1.32 Å and 1 N at 1.36 Å (C–N–N 104°)", "F1, F2 and F3": "1 C at 1.34 to 1.35 Å"}, "lowest_mixture_of_other_formulas": [{"formula": "NH4(HF)3F", "space_group": "R3c", "share_of_atoms": 0.476, "formation_energy_eV_per_atom": -1.365, "structure_is_from": "the Materials Project"}, {"formula": "C", "share_of_atoms": 0.387}, {"formula": "N2", "space_group": "P4_2/mnm", "share_of_atoms": 0.127, "formation_energy_eV_per_atom": -0.047, "structure_is_from": "the Materials Project"}, {"formula": "CF4", "space_group": "C2/c", "share_of_atoms": 0.01, "formation_energy_eV_per_atom": -2.036, "structure_is_from": "the Materials Project"}], "energy_above_that_mixture_meV_per_atom": 297}, "measured": ["Measured at 173 K: a = 8.539 Å, b = 16.110 Å, c = 11.022 Å and β = 99.30° (Li et al., Acta Crystallographica E, 2009; COD 2223793). The relaxed volume is 7.0% smaller. In the measured cell, the relaxed fractional coordinates put every atom within 0.21 Å of its measured place."], "notes_on_the_results": {"notes": ["Its volume ends 7% smaller than in the measured structure from which it began. The calculation leaves out thermal and zero-point expansion.", "The strongest bonds, judged by their lengths, form separate C₁₄H₁₀N₆F₆ groups, and the shortest contact between those is H–H at 2.33 Å. Between atoms other than H it is F–F at 2.88 Å.", "No moments survive from a start with parallel spins.", "The band gap is direct, at Γ."]}, "run_times": {"relaxation_and_ground_state": ["The learned potential PET-MAD, first guess at the structure, which DFT may not use (72 atoms): 56 s on 4 vCPUs (AMD EPYC).", "r²SCAN+rVV10 single point (72 atoms, 12 k-points, spin-polarised): 12 s on 16 vCPUs (Intel Xeon).", "r²SCAN+rVV10 relaxation, 2 runs (72 atoms): 18 s (60 k-points, 2 steps) and 24 s (12 k-points, 15 steps) on 16 vCPUs.", "r²SCAN+rVV10 single point with band energies, 2 runs (72 atoms, 18 k-points): 12 s (bands at 19 k-points) and 27 s (bands at 62 k-points) on 16 vCPUs.", "Together these used 29 vCPU-minutes."]}}